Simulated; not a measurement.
{"subject": "Diffusion of one Au adatom on Ir(111)", "series": ["Adatoms on Ir(111), in which the adatom changes", "Au adatoms on metals' close-packed faces, in which the substrate's metal changes"], "substrate": "The cell has Ir₆₄ and one adatom, in 10.84 × 10.84 Å at 60°, and is 22.1 Å high. It was cut from the fcc crystal (a = 3.834 Å in r²SCAN+rVV10), with close-packed rows along x, and its lowest 32 atoms are held. The clean slab was relaxed in each semilocal method, also from one random shake, which found nothing lower by over 0.02 eV. No other reconstruction was tried, whatever the real face does.", "method": {"r²SCAN+rVV10": "Plane-wave PAW in the DFT code, with a cutoff of 570 eV (the middle of a smooth one), 3 × 3 k-points centred on Γ, Gaussian smearing of 0.15 eV extrapolated to zero, and a dipole correction. Sites and saddles were run without spin, unless a test of each found a lower magnetic state. Each site and saddle is converged to 0.03 eV/Å on DFT's own forces, and each saddle's DFT curvature along its path is negative or nearly zero, unless a doubt says otherwise. Forces had an SCF tolerance of 1e-6 eV an atom, which is looser than the default. Each energy had the default, and the program's search for lower electronic states.", "PBEsol": "Converged in the same way at its own lattice constant (-0.1%), with a cutoff of 420 eV. Its points began at r²SCAN+rVV10's, and it had no search of its own for other sites or paths.", "RPBE": "Converged in the same way at its own lattice constant (+1.4%), with a cutoff of 420 eV. Its points began at r²SCAN+rVV10's, and it had no search of its own for other sites or paths.", "search": "The learned potential PET-MAD-S v1.6.0, corrected to this case's 11 r²SCAN+rVV10 points, proposed the structures. From 6 unlike places it found 2 sites and traced 2 paths between sites, and 4 exchanges with one surface atom, of which DFT followed the lowest if it came within about 0.6 eV of the hops. Every energy here is DFT's, but which sites a saddle joins, and the stability of each point in other directions, rest on that corrected potential. An exchange that DFT didn't follow can still end far below the adatom's lowest site.", "left_out": "The energies have no zero-point or thermal part, and no spin–orbit coupling. The cell is neutral, and the surface has no defects but those named."}, "known_errors": ["Against 87 measured barriers on flat faces, mostly of metals, r²SCAN+rVV10's median error is 26% (0.08 eV), more often too high than too low, which misses our mark of 20%. Between cases that share an adatom or a substrate and differ by over 0.1 eV, it has the right order in 169 of 186 pairs, with a mean error of 47% of the mean difference. The measurements have errors too, and those of different laboratories sometimes differ severalfold. On the 67 that all three have, the median errors are 25% in r²SCAN+rVV10, 26% in PBEsol and 19% in RPBE.", "Against 26 measured adsorption energies of metal atoms, nearly all on metals, r²SCAN+rVV10's median error is 26% (0.53 eV; always guessing the measured median gives 15%), and it binds too strongly in 21. That misses our mark of 10%.", "A harder search from other starts, begun on another potential, was made for 24 random cases of this sort. It changed none of 31 barriers by over 0.03 eV, and 2 more had a value in only one of the searches. Rearranged structures are only met by chance, and it met one over 0.1 eV below the usual search's lowest in 1 of those cases. In one its lowest site was 1.6 eV (20%) higher.", "In 15 random cases on flat metals, two more layers with a finer k-mesh and more vacuum changed barriers by a mean of 0.01 eV (2% of their mean size) and at most 0.03 eV, and adsorption energies by a mean of 0.04 eV (1% or less of their mean size) and at most 0.14 eV. In 1 case the larger cell gave no barrier. In one more the two cells' lowest sites were unlike structures, 2.8 eV apart.", "In 11 random cases on flat metals, a wider cell changed barriers by a mean of 0.01 eV (3% of their mean size) and at most 0.07 eV, and adsorption energies by a mean of 0.04 eV (1% of their mean size) and at most 0.11 eV. In one more the two cells' lowest sites were unlike structures, 1.1 eV apart."], "meanings": "An adsorption energy is from the clean slab and the free atom, and is negative where the atom binds. A barrier for hopping is the highest saddle on the lowest route that was found from the adatom's lowest site to a copy of it, less that site's energy. A structure counts as rearranged, and not as a site, if an atom of the slab has left its place, or if the adatom lies over 2 Å below where it would touch the slab from above (by covalent radii).", "energies_eV": {"barrier for hopping, in the easiest direction": {"r²SCAN+rVV10": 0.172, "PBEsol": 0.174, "RPBE": 0.136}, "adsorption energy": {"r²SCAN+rVV10": -3.448, "PBEsol": -3.362, "RPBE": -2.415}}, "agreement_between_methods": ["The barrier for hopping spans 0.038 eV among these 3 methods, or 24% of their mean size.", "The adsorption energy spans 1.033 eV among these 3 methods, or 34% of their mean size.", "They agree on the sign of each energy that more than one of them gives."], "rates_per_second": {"about": "At 25, 100, 250 and 400 °C, for crossing one copy of that saddle from the site that its barrier counts from, by transition-state theory with no tunnelling or recrossing. Every method takes r²SCAN+rVV10's prefactors, which treat the adatom alone, on a held slab, as a quantum harmonic oscillator. The prefactors haven't been checked against measurements, and an error of 0.1 eV in a barrier changes a rate 49-fold at 25 °C and 5.6-fold at 400 °C.", "hopping, in the easiest direction": {"prefactor": "1.2e12, 1.2e12, 1.2e12, 1.2e12 (from vibrations of 1.6, 1.6 and 3.8 THz at the site, and 1.9 and 3.8 THz across the saddle)", "note": "The barrier is under 3 kT from 400 °C in r²SCAN+rVV10, PBEsol and RPBE. The motion is then no longer by separate hops, and the rate is only a scale.", "r²SCAN+rVV10": "1.5e9, 5.9e9, 2.7e10, 6.4e10", "PBEsol": "1.4e9, 5.5e9, 2.6e10, 6.2e10", "RPBE": "6.2e9, 1.8e10, 6.1e10, 1.2e11", "fastest_over_slowest": "4.4, 3.3, 2.3, 1.9"}}, "routes_in_r²SCAN+rVV10": {"barrier for hopping, in the easiest direction": "Routes of this height span the whole plane. On the corrected potential one of them has 2 moves, of 1.6 and 1.6 Å, and advances by (-2.7, 0.0) Å."}, "sites_and_saddles_in_r²SCAN+rVV10": {"lowest site": {"place": "an fcc hollow (above no atom of the second layer)", "nearest_neighbours_A": "3 Ir at 2.68", "height_over_the_clean_slab's_outermost_atom_A": 2.16, "most_displaced_atom_of_the_slab": "Ir, by 0.04 Å", "adatom's_Bader_charge_e": -0.07, "adatom's_Hirshfeld_moment_muB": 0.0, "change_in_the_work_function_eV": -0.44, "atoms_around_the_adatom_A": "Au 0.00 0.00 0.00; Ir 1.39 -0.80 -2.14; Ir 0.00 1.61 -2.14; Ir -1.39 -0.80 -2.14; Ir 2.72 1.57 -2.15; Ir 0.00 -3.15 -2.15; Ir -2.73 1.57 -2.15"}, "saddle of the hop": {"energy_over_the_lowest_site_eV": 0.172, "place": "a bridge", "nearest_neighbours_A": "2 Ir at 2.61", "height_over_the_clean_slab's_outermost_atom_A": 2.21, "most_displaced_atom_of_the_slab": "Ir, by 0.04 Å", "adatom's_Bader_charge_e": -0.07, "adatom's_Hirshfeld_moment_muB": 0.0, "change_in_the_work_function_eV": -0.43, "adatom's_rough_share_of_the_motion_along_the_path": 0.99, "atoms_around_the_adatom_A": "Au 0.00 0.00 0.00; Ir 1.40 0.09 -2.20; Ir -1.40 0.09 -2.20; Ir 0.00 -2.27 -2.19; Ir 0.00 2.46 -2.20; Ir 2.72 -2.27 -2.21; Ir -2.72 -2.27 -2.21"}, "other site 1": {"energy_over_the_lowest_site_eV": 0.081, "place": "an hcp hollow (above an atom of the second layer)", "nearest_neighbours_A": "3 Ir at 2.69", "height_over_the_clean_slab's_outermost_atom_A": 2.17, "most_displaced_atom_of_the_slab": "Ir, by 0.03 Å", "adatom's_Bader_charge_e": -0.06, "adatom's_Hirshfeld_moment_muB": 0.0, "change_in_the_work_function_eV": -0.43, "atoms_around_the_adatom_A": "Au 0.00 0.00 0.00; Ir -1.38 0.80 -2.16; Ir 0.00 -1.60 -2.16; Ir 1.38 0.80 -2.16; Ir 0.00 3.15 -2.17; Ir -2.73 -1.57 -2.17; Ir 2.73 -1.57 -2.17"}}, "clean_surface": {"work_function_eV": {"r²SCAN+rVV10": 5.57, "PBEsol": 5.57, "RPBE": 5.31}, "top_layer's_d_band_centre_from_the_Fermi_level_eV": {"r²SCAN+rVV10": {"Ir": -2.32}}}, "free_atom": {"moment_muB": {"r²SCAN+rVV10": 1.0, "PBEsol": 1.0, "RPBE": 1.0}}, "run_times": ["r²SCAN+rVV10 relaxation of a bulk metal in the DFT code (1 atoms): 12 s on 8 vCPUs (AMD EPYC).", "r²SCAN+rVV10 relaxation of a clean slab (64 atoms): 551 s on 16 vCPUs (AMD EPYC).", "search for sites and paths on the learned potential PET-MAD-S v1.6.0 (65 atoms): 194 s on 8 vCPUs (Intel Xeon).", "r²SCAN+rVV10 single points that steer the search in the DFT code, 2 runs (65 atoms): 81 to 438 s each on 16 vCPUs (AMD EPYC, Intel Xeon).", "search for sites and paths on the learned potential PET-MAD-S v1.6.0, corrected to the DFT points so far, 2 runs (65 atoms): 212 to 350 s each on 8 vCPUs (AMD EPYC, Intel Xeon).", "r²SCAN+rVV10 points that settle a minimum, and its search for lower states, in the DFT code, 2 runs (65 atoms): 965 to 1,726 s each on 16 vCPUs (AMD EPYC 9755, Intel Xeon).", "r²SCAN+rVV10 points that settle a saddle, and its search for lower states, in the DFT code (65 atoms): 1,329 s on 16 vCPUs (Intel Xeon 6975P-C).", "r²SCAN+rVV10 single point of a clean slab, with the search for lower states, in the DFT code (64 atoms): 474 s on 16 vCPUs (AMD EPYC).", "r²SCAN+rVV10 states of a free atom in the DFT code (1 atoms): 41 s on 8 vCPUs (AMD EPYC).", "r²SCAN+rVV10 single points for the adatom's vibrations in the DFT code, 2 runs (65 atoms): 703 to 888 s each on 16 vCPUs (Intel Xeon).", "PBEsol relaxation of a bulk metal in the DFT code (1 atoms): 8 s on 8 vCPUs (AMD EPYC).", "PBEsol relaxation of a clean slab, 2 runs (64 atoms): 17 to 185 s each on 16 vCPUs (AMD EPYC).", "PBEsol single point of a clean slab, with the search for lower states, in the DFT code (64 atoms): 175 s on 16 vCPUs (AMD EPYC).", "PBEsol states of a free atom in the DFT code (1 atoms): 10 s on 8 vCPUs (AMD EPYC).", "PBEsol points that settle a minimum, and its search for lower states, in the DFT code, 2 runs (65 atoms): 274 to 295 s each on 16 vCPUs (Intel Xeon).", "PBEsol points that settle a saddle, and its search for lower states, in the DFT code (65 atoms): 253 s on 16 vCPUs (AMD EPYC).", "RPBE relaxation of a bulk metal in the DFT code (1 atoms): 9 s on 8 vCPUs (AMD EPYC).", "RPBE relaxation of a clean slab, 2 runs (64 atoms): 16 to 190 s each on 16 vCPUs (AMD EPYC).", "RPBE single point of a clean slab, with the search for lower states, in the DFT code (64 atoms): 210 s on 16 vCPUs (AMD EPYC).", "RPBE states of a free atom in the DFT code (1 atoms): 9 s on 8 vCPUs (AMD EPYC).", "RPBE points that settle a minimum, and its search for lower states, in the DFT code, 2 runs (65 atoms): 408 to 792 s each on 16 vCPUs (Intel Xeon, Intel Xeon 6975P-C).", "RPBE points that settle a saddle, and its search for lower states, in the DFT code (65 atoms): 384 s on 16 vCPUs (Intel Xeon)."]}